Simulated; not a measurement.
{"formula": "Mn2Al3Si3O11(OH)3", "space_group": "P2_1/m", "property": "relaxed structure and ground state", "method": {"name": "LAK", "program": "VASP 6.6.1", "in_general": "The crystal is relaxed with density functional theory in VASP, a plane-wave PAW code, using LAK, a meta-GGA functional, with spin. DFT starts from a learned potential's guess (PET-MAD or PET-OMat) where that lies near the starting structure, and from the starting structure too where the guess goes far. A few collinear magnetic orders are tried wherever a moment survives, and the relaxation keeps the starting symmetry unless such an order lowers it. All this is at 0 K, for perfectly ordered crystals, without zero-point energy, spin–orbit coupling, a Hubbard U or long-range dispersion forces. VASP gives the energies, forces and stresses, and our own optimiser moves the atoms and the cell, with the stress corrected for the finite cutoff.", "caveats": ["This is ideal sursassite. The mineral also holds some Ca, Mg and Fe."]}, "values": {"volume_Å3_per_atom": 9.22, "density_g_per_cm3": 3.62, "formation_energy_eV_per_atom": -2.624, "band_gap_eV": 3.84, "least_direct_gap_eV": 3.84, "magnetic_order": "antiferromagnetic", "net_spin_moment_μB_per_formula_unit": 0.0, "largest_atomic_spin_moment_μB": 4.29}, "structure": {"cell": {"a": 8.672, "b": 5.772, "c": 9.744, "beta": 109.12}, "sites": [["Mn", "2e", 0.2468, 0.25, 0.3258], ["Mn", "2e", 0.335, 0.25, 0.6884], ["Al", "2a", 0, 0, 0], ["Al", "2b", 0.5, 0, 0], ["Al", "2c", 0, 0, 0.5], ["H", "2e", 0.0524, 0.25, 0.7283], ["H", "2e", 0.2049, 0.25, 0.9657], ["H", "2e", 0.4477, 0.25, 0.174], ["Si", "2e", 0.6573, 0.25, 0.4903], ["Si", "2e", 0.7061, 0.25, 0.8064], ["Si", "2e", 0.808, 0.25, 0.1943], ["O", "2e", 0.0608, 0.25, 0.6297], ["O", "2e", 0.0862, 0.25, 0.9236], ["O", "2e", 0.4133, 0.25, 0.0668], ["O", "2e", 0.4949, 0.25, 0.3543], ["O", "2e", 0.5705, 0.25, 0.8922], ["O", "2e", 0.5925, 0.25, 0.6337], ["O", "2e", 0.9147, 0.25, 0.0844], ["O", "2e", 0.9485, 0.25, 0.3602], ["O", "4f", 0.1864, 0.5172, 0.1663], ["O", "4f", 0.2276, 0.5146, 0.4986], ["O", "4f", 0.308, 0.5231, 0.8332]], "relaxed_in": "LAK", "starting_structure": "a measured one from the Crystallography Open Database", "before_relaxation": {"space_group": "P2_1/m", "cell": {"a": 8.709, "b": 5.794, "c": 9.779, "beta": 108.95}, "sites": [["Mn", "2e", 0.2283, 0.25, 0.3252], ["Mn", "2e", 0.33, 0.25, 0.6869], ["Al", "2a", 0, 0, 0], ["Al", "2b", 0.5, 0, 0], ["Al", "2c", 0, 0, 0.5], ["H", "2e", 0.06, 0.25, 0.731], ["H", "2e", 0.2068, 0.25, 0.966], ["H", "2e", 0.44, 0.25, 0.176], ["Si", "2e", 0.6545, 0.25, 0.4941], ["Si", "2e", 0.7065, 0.25, 0.8067], ["Si", "2e", 0.8072, 0.25, 0.1917], ["O", "2e", 0.0627, 0.25, 0.631], ["O", "2e", 0.0879, 0.25, 0.9272], ["O", "2e", 0.4152, 0.25, 0.0706], ["O", "2e", 0.4888, 0.25, 0.3565], ["O", "2e", 0.5714, 0.25, 0.8935], ["O", "2e", 0.5893, 0.25, 0.6366], ["O", "2e", 0.9141, 0.25, 0.0807], ["O", "2e", 0.9487, 0.25, 0.3515], ["O", "4f", 0.1858, 0.5177, 0.1668], ["O", "4f", 0.2399, 0.5132, 0.4995], ["O", "4f", 0.3093, 0.5246, 0.837]]}}, "measured": ["The calculation began from the structure of COD 9013690 (Nagashima et al., American Mineralogist, 2009, doi:10.2138/am.2009.3223)."], "notes_on_the_results": {"notes": ["Relaxed Mn₂Al₃Si₃O₁₁(OH)₃: space group P2_1/m, 50 atoms in the primitive cell, 9.22 Å³ per atom, 3.62 g/cm³", "Neighbours: Mn1 has 6 O (5 at 2.08 to 2.32 and 1 at 2.71 Å) [MnO₆ octahedron, uneven bonds, angles 67 to 103°; 1 more O at 3.06 Å]. Mn2 has 7 O at 2.18 to 2.46 Å. Al1 and Al2 have 6 O at 1.84 to 1.99 Å [AlO₆ octahedron, angles 81 to 99°]. Al3 has 6 O (2 at 1.88, 2 at 1.93 and 2 at 1.98 Å) [AlO₆ octahedron, angles 81 to 99°]. H1 and H2 have 1 O at 0.98 to 0.99 Å, and face 1 O at 1.75 to 1.83 Å (O–H···O 167 to 171°). H3 has 1 O at 0.99 Å, and faces 1 O at 1.67 Å (O–H···O 177°). Si1, Si2 and Si3 have 4 O at 1.59 to 1.68 Å [SiO₄ tetrahedron, angles 103 to 114°]. O1 has 1 H at 0.99 Å, 2 Al at 1.88 Å (Al–O–Al 101°) and 1 Mn at 2.26 Å. O2 and O3 have 1 H at 0.98 to 0.99 Å and 2 Al at 1.84 to 1.89 Å (Al–O–Al 100 to 103°). O4 has 1 Si at 1.59 Å and 1 Mn at 2.08 Å (Si–O–Mn 135°). O5 has 1 Si at 1.65 Å, 2 Al at 1.99 Å and 1 Mn at 2.34 Å. O6 has 2 Si at 1.65 and 1.67 Å (127° apart) and 1 Mn at 2.46 Å. O7 has 1 Si at 1.63 Å and 2 Al at 1.92 Å. O8 has 1 Si at 1.68 Å, 2 Al at 1.93 Å and 1 Mn at 2.71 Å. O9 and O11 have 1 Si at 1.61 to 1.62 Å, 1 Al at 1.88 to 1.91 Å (Si–O–Al 118 to 121°) and 1 Mn at 2.13 to 2.18 Å. O10 has 1 Si at 1.67 Å, 1 Al at 1.98 Å (Si–O–Al 128°) and 2 Mn at 2.32 and 2.34 Å. The shortest Al–Al distance is 2.89 Å, Si–Si 2.97 Å, Al–Si 3.00 Å, Mn–Si 3.04 Å, Mn–Al 3.22 Å and Mn–Mn 3.36 Å.", "Formation energy: −2.624 eV per atom, from antiferromagnetic δ-Mn (space group Im-3m, not its usual form), fcc Al (space group Fm-3m), H₂ molecules, Si (space group Fd-3m) and O₂ molecules.", "Magnetism: antiferromagnetic, with no net moment. Spins are parallel out to 3.36 Å, and opposed in all of the Mn1–Mn2 pairs at 4.67 Å and in all of the Mn1–Mn1 pairs at 5.42 Å. The spins form alternating (010) layers, 2.9 Å apart. The moments within atomic spheres, whose radii are about 0.4 of each atom's shortest bond and so grow with it, are Mn1 ±4.18, Mn2 ±4.29, O4 ±0.04, O9 ±0.03, O10 ±0.05, O11 ±0.03 μB. A doubled cell would be over our limit of 80 atoms, so spins that are one cell apart were parallel in every start.", "This is the lowest state found from four collinear starts. On the structure relaxed from parallel spins, rougher runs with fewer k-points give the states these energies in meV per Mn, by the share of Mn1–Mn2 pairs that are opposed: this order (none at 3.36 Å and all at 4.67 Å), −1.7; all at 3.36 Å and none at 4.67 Å, −1.4; parallel, 0; all at 3.36 Å and all at 4.67 Å, 0.0. With the full k-points, and relaxed only where that promised a gain, this state lies 1.7 meV per Mn below parallel spins. Relaxing this order promised next to no gain, so its structure is the one to which the parallel start relaxed.", "Band gap (LAK): 3.84 eV, direct, at Γ. The valence bands are as high at the zone-boundary point k = (0.5, 0, 0), to within 0.01 eV. Here k is in the reciprocal axes of the conventional cell."]}, "run_times": {"this_calculation": ["The learned potential PET-OMat, first guess at the structure, which DFT may not use (50 atoms): 17 s on 4 vCPUs (AMD EPYC).", "VASP, LAK single point, 8 runs (50 atoms, spin-polarised): from 4.7 min (12 k-points, light settings) to 36 min (48 k-points) on 16 vCPUs, summing to 2.1 h.", "The learned potential PET-OMat, finite-difference Hessian to precondition DFT's relaxation (50 atoms): 18 s on 4 vCPUs (AMD EPYC).", "VASP, LAK relaxation (50 atoms, 12 k-points, spin-polarised, 4 steps): 36 min on 16 vCPUs (Intel Xeon).", "VASP, LAK single point with band energies (50 atoms, 48 k-points, bands at 81 k-points, spin-polarised): 55 min on 32 vCPUs (AMD EPYC).", "Together these used 73 vCPU-hours."]}}